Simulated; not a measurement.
{"formula": "SrCo2Ga2", "space_group": "I4/mmm", "property": "Bader charges", "method": {"name": "r²SCAN, with Bader's analysis of the density", "program": "our DFT code", "known_error": "In our tests on over 100 crystals, our DFT code's and VASP's mean charges of an element differed by 0.01 e in the median, and by about 0.3 e at most, in perchlorates, where our DFT code's match a calculation with all the electrons."}, "notes": ["A Bader charge is not an oxidation state: in a salt it's usually smaller, and in an alloy it also counts how the atoms share the space.", "Our own script averages the atoms' charges, and gives any maximum of the density on a bond between two like atoms of a non-metal or metalloid to those atoms.", "Electrons between the atoms, as in an electride, count as an atom's unless the density has a maximum there.", "The remaining notes are on the crystal's structure and ground state.", "r²SCAN puts the magnetic metals Cr, Fe and Co too low in energy beside many of their compounds, so one that has been made can seem unstable, most of all where that element is among its competing phases.", "r²SCAN can give a metal moments that are too large, or that the real one lacks, and can choose the wrong order."], "structure": {"cell": {"a": 4.238, "c": 10.228}, "sites": [["Sr", "2a", 0, 0, 0], ["Co", "4d", 0, 0.5, 0.25], ["Ga", "4e", 0, 0, 0.3513]], "relaxed_in": "r²SCAN", "starting_structure": "a calculated one from the Alexandria database"}, "values": {"mean_charges_e": {"Sr": 1.38, "Co": -0.34, "Ga": -0.35}, "mean_basin_volumes_Å3": {"Sr": 18.5, "Co": 16.5, "Ga": 20.2}}, "ground_state": {"method": "r²SCAN", "program": "our DFT code", "energy_above_hull_meV_per_atom": 204, "magnetic_order": "antiferromagnetic"}, "run_times": {"this_property": ["Our DFT code, r²SCAN single point with Bader charges (5 atoms, 972 k-points, spin-polarised): 77 s on 4 vCPUs (AMD EPYC)."]}}